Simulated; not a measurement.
{"property": "structure and energy of a dislocation's core", "host": "CdTe", "host_structure": "zinc-blende", "dislocation": "90° Shockley partial", "burgers_vector": "1/6⟨112⟩, 2.68 Å long", "line": "⟨110⟩", "glide_plane": "{111}", "form": "Te core: glide set, unreconstructed; Cd core: another bonding, which relaxed from the start 'glide set, with the single-period reconstruction'", "series": "The 90° Shockley partial by host and by form, and the dislocations of CdTe.", "cell": "A periodic cell of 288 atoms, 9.3 Å long along the line, has two straight dislocations of opposite sign, joined by a ribbon of intrinsic stacking fault. Each lies 22 Å from the nearest other, and the cell was strained to cancel its mean stress, except along the line. The two cores are chemically unlike, and can carry opposite charges, which shifts each one's electrostatic potential.", "method": "Plane-wave PAW DFT, at 0 K, with no vibrations or spin–orbit coupling. Every run has a cutoff of 330 eV (the middle of its fade, and below the program's default for many elements), with the DFT code's larger frozen core for Cd and Te, and Gaussian smearing of 0.01 eV. r²SCAN relaxed the structures, at its own lattice. The values in HSE06 and a dielectric-dependent r²SCAN hybrid (13.3% exact exchange, which is 1/ε∞ in r²SCAN) are single points on those. Each supercell's energy follows the DFT code's search for lower electronic states, magnetic ones included. Forces are under 0.005 eV/Å on a 1×1×2 k-mesh that is shifted by a quarter step. The final energies and bands are on Γ-centred meshes, of 1×1×6 in r²SCAN, and 1×1×4 in HSE06 and the dielectric-dependent r²SCAN hybrid.", "search": "Classical potentials, fitted to other crystals of this sort or to this one, relaxed 708 starts from elasticity, some after heating. DFT relaxed 3 of their low or well-known forms. The learned potential PET-MAD then relaxed 320 random leaps from the lowest, and DFT relaxed 4 of its other forms. Only neutral, stoichiometric cells of this period were tried.", "definition": "Energies are for each Å of one dislocation, as the mean of the two. The excess is over the same atoms in the perfect crystal, and depends on this cell. The core's energy is that less the array's anisotropic elastic energy and the fault's, such that a lone dipole of width d along x has 2 E_core + 2 K ln(d/b) + γd. So it depends on the choice of b as the core's radius. The excess volume is the cell's over the crystal's for the same atoms, at the crystal's length along the line. Forms are compared by the core's energy, with r²SCAN's elastic and fault energies in every method.", "known_errors": "This kind of calculation missed its check against measurements. Only 4 of 11 HSE06 level depths were within a factor of 1.5 (median error 61%), and those of partials in CdTe, ZnSe and GaN, which charge each other in these cells, were 680–850% too deep. r²SCAN matched 9 of 11 imaged forms, no better than guessing, missing AlN's edge and GaN's mixed core. Two spacings in CdTe were 1% and 11% too wide. Energies and bond lengths are unchecked. For the lowest forms of 12 partials and Lomer dislocations, a cell with 1.8 times the atoms changed the core's energy by 0.005 eV/Å (2%) on average, and the array's HSE06 gap by 0.05 eV (5%). Split and metallic cores can change several times as much. In 19 random cases, twice as many leaps from another seed found a lower form twice, by up to 0.015 eV/Å (4%), and once missed the first search's, by 0.07 eV/Å (12%). In 58 tests of r²SCAN, PBEsol and RPBE on small cells, these settings gave forces within 0.5% of those at 600 eV with the default cores.", "doubts": ["Some of these results are doubtful; see the notes after them."], "excess_energy_eV_per_ang": {"r²SCAN": 0.342, "HSE06": 0.364, "dielectric-dependent r²SCAN hybrid": 0.363}, "agreement": "They span 0.022 eV/Å, or 6% of their mean size.", "in_r²SCAN": {"core_energy_eV_per_ang": 0.179, "elastic_energy_eV_per_ang": 0.156, "prefactor_K_eV_per_ang": 0.078, "fault_energy_mJ_per_m2": 9, "excess_volume_ang3_per_ang": -0.4, "crystal": {"lattice_ang": {"a": 6.558}, "stiffness_GPa": {"C11": 52, "C12": 35, "C44": 20}}}, "forms": {"energy_over_r²SCAN's_lowest_form_eV_per_ang": {"Te core: glide set, unreconstructed; Cd core: a bonding that the learned potential proposed, split or spread over 8 Å": {"r²SCAN": 0.0, "HSE06": 0.0, "dielectric-dependent r²SCAN hybrid": 0.0}, "Te core: glide set, unreconstructed; Cd core: another bonding, which relaxed from the start 'glide set, with the single-period reconstruction'": {"r²SCAN": 0.0, "HSE06": 0.014, "dielectric-dependent r²SCAN hybrid": 0.007}, "Te core: glide set, unreconstructed; Cd core: another bonding, which relaxed from the start 'glide set, with the double-period reconstruction', split or spread over 7 Å": {"r²SCAN": 0.003, "HSE06": 0.015, "dielectric-dependent r²SCAN hybrid": 0.009}, "glide set, unreconstructed": {"r²SCAN": 0.004, "HSE06": 0.005, "dielectric-dependent r²SCAN hybrid": 0.005}}, "agreement": "No method puts another form more than 0.005 eV/Å below r²SCAN's lowest.", "caution": "Some of these results are doubtful; see the notes after them.", "notes_on_the_results": {"caution": ["The forms' two cores ended from 21 to 27 Å apart along x. The elastic term makes up for that only roughly: one 60° core of Si differed by 0.06 eV/Å (18%) between 17 and 21 Å."]}}, "Kohn_Sham_levels": {"about": "In eV above the perfect crystal's valence edge, as the potential at the atoms farthest from the cores places it, and at the mesh's k-points. They include the shifts from the array's strain and its fault. Where has_gap is false, bands overlap or are partly filled. bands has up to four filled and four empty ones that reach into the gap (in a magnetic cell each is one spin's), each as its lowest and highest level, its filling, and at its end nearest mid-gap its shares within 2.3 bonds of the Te core and the Cd core (where an even spread gives 0.12).", "r²SCAN": {"crystal's_gap": 1.17, "highest_filled_level": 0.67, "lowest_empty_level": 0.66, "has_gap": false, "sum_of_the_moments'_sizes_muB": 1.84}, "HSE06": {"crystal's_gap": 1.52, "highest_filled_level": 0.82, "lowest_empty_level": 0.9, "has_gap": true, "sum_of_the_moments'_sizes_muB": 1.87, "bands": [[0.15, 0.34, 1.0, 0.11, 0.81], [0.33, 0.37, 1.0, 0.88, 0.0], [0.43, 0.82, 1.0, 0.97, 0.0], [0.48, 0.59, 1.0, 0.91, 0.0], [0.9, 1.03, 0.0, 0.85, 0.0], [1.11, 1.25, 0.0, 0.01, 0.79]]}, "dielectric-dependent r²SCAN hybrid": {"crystal's_gap": 1.82, "highest_filled_level": 0.84, "lowest_empty_level": 1.14, "has_gap": true, "sum_of_the_moments'_sizes_muB": 1.86}}, "structure_in_r²SCAN": {"about": "z is along the line, and y normal to {111}. The atoms nearest to a core are given as element, x, y and z in Å from its middle, and Löwdin charge in e (less the cell's mean). Atoms count as bonded within 1.2 times the crystal's bond, and like ones that share no unlike neighbour within 1.22 times their covalent radii's sum and 1.4 bonds (1.5 if both lack a neighbour). A core is named after the element of most of its oddly bonded atoms.", "cell_ang": [[22.6, -22.79, -0.05], [25.39, 22.79, -0.08], [0.0, 0.0, 9.27]], "Te core": {"period_ang": 4.64, "in_9.27_ang_of_line": {"rings_of_3_4_5_or_7_atoms": {}, "atoms_without_their_four_usual_neighbours": {"Te bonded to 3 Cd": 4}}, "shortest_and_longest_bonds_ang": {"Cd–Te": [2.78, 2.93]}, "least_and_greatest_bond_angle_deg": [99, 121], "least_and_greatest_Voronoi_volume_percent_over_the_crystal's": [-3.1, 4.5], "electron's_potential_energy_around_it_over_the_far_atoms'_eV": 0.21, "atoms": ["Te -1.19 -0.21 2.35 -0.94", "Te -1.19 -0.21 6.98 -0.93", "Te 1.82 -0.20 0.02 -0.94", "Te 1.83 -0.20 4.66 -0.94", "Cd -2.42 0.71 0.03 1.07", "Cd -2.43 0.71 4.66 1.07", "Cd 3.07 0.70 2.34 1.08", "Cd 3.08 0.69 6.98 1.08", "Cd -1.64 -2.95 2.34 1.08", "Cd -1.64 -2.95 6.98 1.08", "Cd 2.18 -2.96 4.66 1.08", "Cd 2.18 -2.96 0.02 1.08", "Te -1.81 3.57 4.67 -1.07", "Te -1.81 3.57 0.03 -1.07", "Te -0.43 -4.05 4.66 -1.10", "Te -0.43 -4.05 0.02 -1.10", "Te 2.45 3.55 2.35 -1.07", "Te 2.45 3.55 6.98 -1.07", "Cd 0.98 4.35 4.67 1.08", "Cd 0.98 4.36 0.03 1.08", "Te -5.18 -0.12 0.03 -1.06", "Te -5.19 -0.12 4.67 -1.06", "Te 3.46 -3.99 2.34 -1.08", "Te 3.46 -3.99 6.98 -1.08"]}, "Cd core": {"period_ang": 9.27, "in_9.27_ang_of_line": {"rings_of_3_4_5_or_7_atoms": {"5": 1, "7": 5}, "atoms_without_their_four_usual_neighbours": {"Cd bonded to 1 Cd and 3 Te": 2, "Cd bonded to 3 Te": 2}}, "shortest_and_longest_bonds_ang": {"Cd–Te": [2.76, 2.95], "Cd–Cd": [2.91, 2.91]}, "least_and_greatest_bond_angle_deg": [87, 139], "least_and_greatest_Voronoi_volume_percent_over_the_crystal's": [-4.7, 10.5], "electron's_potential_energy_around_it_over_the_far_atoms'_eV": -0.21, "atoms": ["Cd 1.01 0.26 1.88 0.88", "Cd -1.50 0.28 0.40 0.87", "Cd 1.75 0.25 6.77 1.02", "Cd -2.28 0.25 4.79 1.03", "Te 2.13 -0.94 4.30 -1.08", "Te 2.44 -1.08 9.09 -1.06", "Te -2.62 -0.94 7.26 -1.08", "Te -2.94 -1.08 2.45 -1.06", "Te 1.62 3.00 6.94 -1.09", "Te 1.70 2.97 2.25 -1.09", "Te -2.21 2.98 9.26 -1.09", "Te -2.19 3.00 4.62 -1.09", "Cd 0.47 3.97 4.56 1.09", "Cd 0.38 4.05 0.02 1.09", "Cd 1.85 -3.82 4.55 1.08", "Cd 1.87 -3.94 9.18 1.08", "Cd -2.36 -3.82 6.98 1.07", "Cd -2.38 -3.94 2.36 1.08", "Te -0.90 -4.68 0.02 -1.07", "Te -0.90 -4.68 4.67 -1.07", "Cd 4.94 -0.05 4.44 1.07", "Cd 5.17 -0.04 9.16 1.08", "Cd -3.52 3.93 2.29 1.09", "Cd -3.52 3.94 6.94 1.09"]}}, "notes_on_the_results": {"doubts": ["In r²SCAN this cell has little or no gap, so its energy and structure may depend on the few k-points along the line, and a hybrid's gap or moments there can be false.", "In HSE06 the lowest form's Te core, which has taken electrons from the Cd core, narrows the gap by 1.1 eV, about 840% more than the 0.119 eV from luminescence (Hildebrandt et al., 1997)."]}, "run_times": ["r²SCAN relaxations of a clean dipole's atoms and cell, in the DFT code, 2 runs (288 atoms): 58 to 332 s each on one H200.", "r²SCAN single point of a clean dipole, with a search for lower electronic states, in the DFT code (288 atoms): 128 s on one H200.", "HSE06 single point of a clean dipole, with a search for lower electronic states, in the DFT code (288 atoms): 116 s on one H200.", "dielectric-dependent r²SCAN hybrid single point of a clean dipole, with a search for lower electronic states, in the DFT code (288 atoms): 521 s on one H200.", "r²SCAN relaxations of the stacking fault alone, in the DFT code (12 atoms): 113 s on 8 vCPUs (AMD EPYC).", "a search for other forms of the cores, with the learned potential PET-MAD, 2 runs (288 atoms): 335 to 537 s each on 16 vCPUs (AMD EPYC, Intel Xeon).", "r²SCAN single point of the perfect supercell, with a search for lower electronic states, in the DFT code (288 atoms): 30 s on one H200.", "HSE06 single point of the perfect supercell, with a search for lower electronic states, in the DFT code (288 atoms): 41 s on one H200.", "dielectric-dependent r²SCAN hybrid single point of the perfect supercell, with a search for lower electronic states, in the DFT code (288 atoms): 60 s on one H200.", "r²SCAN relaxations of a clean dipole's atoms and cell, in the DFT code, 2 runs (288 atoms): 74 to 76 s each on one H100."]}